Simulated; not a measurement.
{"formula": "Ti6Co5Rh", "space_group": "Immm", "property": "electric field gradients and quadrupole couplings", "method": {"name": "r²SCAN", "program": "dft", "known_error": "In our tests on 74 crystals, none a known magnet or with a U, 83 quadrupole couplings lay typically 10% from the measured ones, but small ones can be far off, and in four salts with nearly degenerate d orbitals Fe's Mössbauer splittings were mostly 1.6 to 3 times too large."}, "notes": ["The gradients are for atoms at rest. Vzz is the tensor's principal value of largest size. A coupling is the size of eQVzz/h, for the isotope's tabulated quadrupole moment Q (Stone, IAEA, INDC(NDS)-0833, 2021). A site's number counts its element's sites in the structure's order.", "The gradients are those of the magnetic state, whose order, uneven filling of the orbitals or slight distortion can give a site a gradient or an asymmetry that the structure's symmetry forbids. Where it makes a site's atoms differ, the largest is given. An NQR line leaves out the hyperfine field of that order, which would split it.", "The remaining notes are on the crystal's structure and ground state.", "r²SCAN puts the magnetic metals Cr, Fe and Co too low in energy beside many of their compounds, so one that has been made can seem unstable, most of all where that element is among its competing phases.", "r²SCAN can give a metal moments that are too large, or that the real one lacks, and can choose the wrong order."], "caution": "Some of these results are doubtful; see the notes after them.", "structure": {"cell": {"a": 4.252, "b": 6.018, "c": 12.769}, "sites": [["Ti", "4g", 0, 0.2435, 0], ["Ti", "8l", 0, 0.2532, 0.3306], ["Co", "2b", 0, 0.5, 0.5], ["Co", "4i", 0, 0, 0.1659], ["Co", "4j", 0.5, 0, 0.3341], ["Rh", "2c", 0.5, 0.5, 0]], "relaxed_in": "r²SCAN", "starting_structure": "a calculated one from the Alexandria database"}, "values": {"sites": {"Ti1": {"Vzz_1e21_V_per_m2": 0.39, "asymmetry": 0.2, "isotope": "49Ti", "quadrupole_coupling_size_MHz": 2.31, "highest_NQR_line_MHz": 0.494}, "Ti2": {"Vzz_1e21_V_per_m2": -0.4, "asymmetry": 0.47, "isotope": "49Ti", "quadrupole_coupling_size_MHz": 2.39, "highest_NQR_line_MHz": 0.502}, "Co1": {"Vzz_1e21_V_per_m2": 1.36, "asymmetry": 0.19, "Vzz_axis": "along b", "isotope": "59Co", "quadrupole_coupling_size_MHz": 13.8, "highest_NQR_line_MHz": 2.95}, "Co2": {"Vzz_1e21_V_per_m2": 0.3, "asymmetry": 0.0, "Vzz_axis": "along c", "isotope": "59Co", "quadrupole_coupling_size_MHz": 3.05, "highest_NQR_line_MHz": 0.654}, "Co3": {"Vzz_1e21_V_per_m2": -0.53, "asymmetry": 0.18, "Vzz_axis": "along b", "isotope": "59Co", "quadrupole_coupling_size_MHz": 5.39, "highest_NQR_line_MHz": 1.15}, "Rh": {"Vzz_1e21_V_per_m2": -1.32, "asymmetry": 0.4}}}, "ground_state": {"method": "r²SCAN", "program": "dft", "energy_above_hull_meV_per_atom": 1, "magnetic_order": "ferromagnetic"}, "notes_on_the_results": {"notes": ["At Co2, a coarser mesh of k-points changes the gradient by 8%.", "By Löwdin's projections, Co1's d orbitals hold 7.78 electrons, and dxy + dx²−y² − (dxz + dyz)/2 − dz² is −0.01, with z along the axis of Vzz; Co2's d orbitals hold 7.77 electrons, and dxy + dx²−y² − (dxz + dyz)/2 − dz² is 0.00, with z along the axis of Vzz; Co3's d orbitals hold 7.78 electrons, and dxy + dx²−y² − (dxz + dyz)/2 − dz² is +0.01, with z along the axis of Vzz. These counts move charge from anions to cations, so they compare only between sites with like neighbours, and to about 0.03 electron. A positive imbalance makes Vzz more positive, but uneven p orbitals, which aren't counted, often outweigh it.", "At Ti1, Ti2 and Rh, a coarser mesh of k-points may change the gradient by up to a quarter, or by 0.04 × 10²¹ V/m² where it is small."]}, "run_times": {"this_property": ["r²SCAN single point with electric field gradients, 2 runs (12 atoms, spin-polarised): 45 s (540 k-points) and 62 s (1,125 k-points) on 16 vCPUs (AMD EPYC).", "r²SCAN single point (12 atoms, 540 k-points, spin-polarised): 46 s on 16 vCPUs (AMD EPYC).", "Together these used 41 vCPU-minutes."]}}